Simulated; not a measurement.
{"formula": "FePt3", "space_group": "Pm-3m", "property": "a calculation that gave no result", "of": "relaxed structure and ground state", "method": {"name": "AM05", "program": "VASP 6.6.1", "in_general": "The crystal is relaxed with density functional theory in VASP, a plane-wave PAW code, using AM05, a GGA functional, with spin. DFT starts from a learned potential's guess (PET-MAD or PET-OMat) where that lies near the starting structure, and from the starting structure too where the guess goes far. A few collinear magnetic orders are tried wherever a moment survives, and the relaxation keeps the starting symmetry unless such an order lowers it. All this is at 0 K, for perfectly ordered crystals, without zero-point energy, spin–orbit coupling, a Hubbard U or long-range dispersion forces. VASP gives the energies, forces and stresses, and our own optimiser moves the atoms and the cell, with the stress corrected for the finite cutoff."}, "notes": ["Its times may leave out other runs that it had begun."], "structure": {"relaxed_in": null, "starting_structure": "a measured one from the Crystallography Open Database", "before_relaxation": {"space_group": "Pm-3m", "cell": {"a": 3.864}, "sites": [["Fe", "1a", 0, 0, 0], ["Pt", "3c", 0, 0.5, 0.5]]}}, "notes_on_the_results": {"notes": ["The electrons settled in another state when the bands were calculated."]}, "run_times": {"this_calculation": ["VASP, AM05 single point, 10 runs: from 20 s (4 atoms, 500 k-points, light settings) to 11 min (8 atoms, 384 k-points, spin-polarised) on 16 vCPUs, summing to 19 min.", "The learned potential PET-OMat, finite-difference Hessian to precondition DFT's relaxation, 4 runs: from 11 s (4 atoms) to 15 s (8 atoms) on 4 vCPUs (AMD EPYC), summing to 48 s.", "VASP, AM05 relaxation, 4 runs (spin-polarised, 3 steps): from 84 s (4 atoms, 500 k-points) to 13 min (8 atoms, 384 k-points) on 16 vCPUs, summing to 23 min.", "VASP, AM05 single point with band energies, 3 runs (8 atoms, 384 k-points, bands at 121 k-points, spin-polarised): 3.1 to 6.5 min each on 16 vCPUs (AMD EPYC), summing to 15 min.", "Together these used 15 vCPU-hours."]}}